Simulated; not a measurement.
{"formula": "SrFeCoSi2", "space_group": "I-4m2", "property": "relaxed structure and formation energy", "method": {"name": "r²SCAN", "program": "dft", "known_error": "On magnetic metals in our tests, it missed measured formation enthalpies by 0.08 eV per atom and volumes by 2% on average. Its competing phases and elements may have used any of our builds. Put on one zero, their energies agreed within 0.13 meV per atom in nine of ten, but about one magnetic run in fifty ended in another state."}, "notes": ["A learned potential took the relaxation's first steps, and DFT finished it. No distortion of lower symmetry was looked for, except any that an order of spins or orbitals brings, so the crystal may be unstable against one.", "The hull is built from a list of measured and predicted phases of these elements, in the same method. Most of those were relaxed by a learned potential and then loosely by DFT, which in a few left the potential's cell as it was.", "In our tests the cohesive energies of 22 transition metals missed by 0.4 eV per atom on average, and a compound carries its elements' errors in proportion.", "The states at the Fermi level are averaged over about 0.1 eV.", "Our list of phases has no other structure of this formula, so none was compared.", "r²SCAN puts the magnetic metals Cr, Fe and Co too low in energy beside many of their compounds, so one that has been made can seem unstable, most of all where that element is among its competing phases. In our tests, the formation energies of CoSb, Co₂P, Zr₂Co, HfCo₂, FeGe, FeSi and Cr₃Si lay about 0.1 to 0.2 eV per atom above measured ones, but those of Pt's alloys with Cr or Fe (CrPt₃, FePt, FePt₃ and Fe₃Pt) lay about as far below.", "r²SCAN can give a metal moments that are too large, or that the real one lacks, and can choose the wrong order."], "caution": "Some of these results are doubtful; see the notes after them.", "values": {"formation_energy_eV_per_atom": -0.344, "energy_above_hull_meV_per_atom": 108, "cohesive_energy_eV_per_atom": 4.45, "band_gap_eV": 0.0, "states_at_fermi_level_per_eV_per_atom": 0.41, "unenhanced_sommerfeld_coefficient_mJ_per_K2_per_mol_of_atoms": 0.97, "density_g_per_cm3": 5.05, "volume_Å3_per_atom": 17.0, "magnetic_order": "ferrimagnetic", "kind_of_order_is_decided_in_this_method": false, "net_moment_μB_per_formula_unit": 0.63, "dimensions_of_bonding": 3, "is_polar": false, "nearest_neighbours_Å": {"Co–Si": 2.26, "Fe–Si": 2.26, "Sr–Si": 3.25}, "neighbours": {"Sr": "8 Si at 3.25 Å, 4 Fe at 3.32 Å and 4 Co at 3.32 Å [2 more Si at 3.69 Å]", "Fe": "4 Si at 2.26 Å, 4 Co at 2.84 Å and 4 Sr at 3.32 Å", "Co": "4 Si at 2.26 Å, 4 Fe at 2.84 Å and 4 Sr at 3.32 Å", "Si": "2 Fe at 2.26 Å, 2 Co at 2.26 Å, 1 Si at 3.19 Å and 4 Sr at 3.25 Å [1 more Sr at 3.69 Å]"}, "lowest_mixture_of_other_formulas": [{"formula": "SrSi", "space_group": "Cmcm", "share_of_atoms": 0.4, "formation_energy_eV_per_atom": -0.547, "structure_is_from": "the Materials Project"}, {"formula": "Fe3Co3Si2", "space_group": "R3m", "share_of_atoms": 0.4, "formation_energy_eV_per_atom": -0.383, "structure_is_from": "the Materials Project"}, {"formula": "FeCoSi2", "space_group": "P2_1", "share_of_atoms": 0.2, "formation_energy_eV_per_atom": -0.397, "structure_is_from": "the Materials Project"}], "energy_above_that_mixture_meV_per_atom": 108}, "structure": {"cell": {"a": 4.01, "c": 10.572}, "sites": [["Sr", "2a", 0, 0, 0], ["Fe", "2c", 0, 0.5, 0.25], ["Co", "2d", 0, 0.5, 0.75], ["Si", "4e", 0, 0, 0.3491]], "relaxed_in": "r²SCAN", "before_relaxation": {"source": "a calculated one from the Alexandria database", "space_group": "I-4m2", "cell": {"a": 4, "c": 10.504}, "sites": [["Sr", "2a", 0, 0, 0], ["Fe", "2c", 0, 0.5, 0.25], ["Co", "2d", 0, 0.5, 0.75], ["Si", "4e", 0, 0, 0.3514]]}}, "notes_on_the_results": {"notes": ["The formation energy is relative to fcc Sr (ferromagnetic in r²SCAN, unlike the real metal; the moments lower that metal by about 8 meV per Sr atom), ferromagnetic bcc Fe, ferromagnetic fcc Co (lower in r²SCAN than its usual form) and diamond Si.", "The magnetic order is undecided, since the lowest states are too close to rank with confidence."]}, "run_times": {"relaxation_and_ground_state": ["The learned potential PET-OMat, first guess at the structure, which DFT may not use (5 atoms): 15 s on 4 vCPUs (Intel Xeon).", "r²SCAN single point (5 atoms, 128 k-points, spin-polarised): 74 s on 4 vCPUs (AMD EPYC).", "r²SCAN relaxation, 2 runs (5 atoms, spin-polarised): 28 s (512 k-points, 5 steps) and 29 s (400 k-points, 7 steps) on 4 vCPUs (AMD EPYC).", "r²SCAN relaxation, 2 runs (spin-polarised): 28 s (10 atoms, 240 k-points, 5 steps) and 1.8 min (20 atoms, 128 k-points, 4 steps) on 16 vCPUs (AMD EPYC).", "r²SCAN single point, 19 runs: from 7 s (5 atoms, 400 k-points, light settings) to 26 s (5 atoms, 1,152 k-points, spin-polarised) on 4 vCPUs (AMD EPYC), summing to 5.2 min.", "r²SCAN single point, 5 runs (spin-polarised): from 11 s (10 atoms, 288 k-points, light settings) to 27 s (10 atoms, 576 k-points) on 16 vCPUs (AMD EPYC), summing to 92 s.", "r²SCAN relaxation, with its SCF unconverged (5 atoms, 400 k-points, spin-polarised, 2 steps): 3.4 min on 4 vCPUs (AMD EPYC).", "r²SCAN relaxation (5 atoms, 400 k-points, spin-polarised, 10 steps): 3.1 min on 16 vCPUs (AMD EPYC).", "r²SCAN single point with band energies (5 atoms, 1,152 k-points, bands at 210 k-points, spin-polarised): 20 s on 16 vCPUs (AMD EPYC).", "Together these used 2.7 vCPU-hours."]}}